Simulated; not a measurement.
{"formula": "Co2ZnGa2", "space_group": "P4/mbm", "property": "electric field gradients and quadrupole couplings", "method": {"name": "r²SCAN", "program": "dft", "known_error": "In our tests on 74 crystals, none a known magnet or with a U, 83 quadrupole couplings lay typically 10% from the measured ones, but small ones can be far off, and in four salts with nearly degenerate d orbitals Fe's Mössbauer splittings were mostly 1.6 to 3 times too large."}, "notes": ["The gradients are for atoms at rest. Vzz is the tensor's principal value of largest size. A coupling is the size of eQVzz/h, for the isotope's tabulated quadrupole moment Q (Stone, IAEA, INDC(NDS)-0833, 2021).", "The gradients are those of the magnetic state, whose order, uneven filling of the orbitals or slight distortion can give a site a gradient or an asymmetry that the structure's symmetry forbids. Where it makes a site's atoms differ, the largest is given. An NQR line leaves out the hyperfine field of that order, which would split it.", "The remaining notes are on the crystal's structure and ground state.", "r²SCAN puts the magnetic metals Cr, Fe and Co too low in energy beside many of their compounds, so one that has been made can seem unstable, most of all where that element is among its competing phases.", "r²SCAN can give a metal moments that are too large, or that the real one lacks, and can choose the wrong order."], "caution": "Some of these results are doubtful; see the notes after them.", "values": {"sites": {"Co": {"Vzz_1e21_V_per_m2": 3.52, "asymmetry": 0.57, "isotope": "59Co", "quadrupole_coupling_size_MHz": 35.7, "highest_NQR_line_MHz": 7.39}, "Zn": {"Vzz_1e21_V_per_m2": 9.34, "asymmetry": 0.0, "isotope": "67Zn", "quadrupole_coupling_size_MHz": 27.5, "highest_NQR_line_MHz": 8.26}, "Ga": {"Vzz_1e21_V_per_m2": 4.47, "asymmetry": 0.47, "Vzz_axis": "at right angles to c", "isotope": "69Ga", "quadrupole_coupling_size_MHz": 18.5, "highest_NQR_line_MHz": 9.57}}}, "structure": {"cell": {"a": 6.471, "c": 3.083}, "sites": [["Co", "4g", 0.1484, 0.6484, 0], ["Zn", "2a", 0, 0, 0], ["Ga", "4h", 0.3503, 0.8503, 0.5]], "relaxed_in": "r²SCAN", "starting_structure": "a calculated one from the Alexandria database"}, "ground_state": {"method": "r²SCAN", "program": "dft", "energy_above_hull_meV_per_atom": 93, "magnetic_order": "ferromagnetic"}, "notes_on_the_results": {"notes": ["By Löwdin's projections, Ga's p orbital along the axis of Vzz holds 0.90 electrons, and the two across it 0.86 each on average. These counts move charge from anions to cations, so they compare only between sites with like neighbours, and to about 0.03 electron. In our tests an imbalance of under 0.2 electron followed the gradient poorly.", "At Co and Zn, a coarser mesh of k-points may change the gradient by up to a quarter, or by 0.04 × 10²¹ V/m² where it is small."]}, "run_times": {"this_property": ["r²SCAN single point with electric field gradients, 2 runs (10 atoms, spin-polarised): 71 s (1,372 k-points) and 97 s (2,916 k-points) on 16 vCPUs (Intel Xeon).", "r²SCAN single point (10 atoms, 704 k-points, spin-polarised): 2.6 min on 4 vCPUs (Intel Xeon).", "Together these used 55 vCPU-minutes."]}}